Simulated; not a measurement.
{"material": "amorphous As₂₂Ge₆Te₇₂", "family": "selector and phase-change alloys", "design": {"base": "Te", "second": "As", "second_percent": 22, "third": "Ge", "third_percent": 6, "fourth": null, "fourth_percent": 0}, "nominal_atomic_percent": {"As": 22.0, "Ge": 6.0, "Te": 72.0}, "method": "One cell of this glass, which learned potentials quenched from the melt and DFT then relaxed. One cell's values scatter about the glass's. The melts were cooled under a load, which was chosen to bring six trial glasses near their measured densities. So fast a quench leaves more disorder than a real glass has, and the composition may really crystallise or unmix. VASP then calculated the cells in r²SCAN+rVV10 at one k-point, without spin. A cell counts as relaxed if no force is over 0.15 eV/Å. A learned potential proposes how the ions follow a strain or a field, and directions in which it slides are pinned. That can leave one cell's modulus a fifth too high. The moduli are Voigt's averages, an upper bound. Neighbours are counted within 0.4 Å of the sum of their covalent radii but not across four-membered rings, and their means are over the atoms. The mean bond length averages each kind of bond's median. The formation energy is from the elements' crystals and molecules, whose runs had their own cutoff and k-meshes, with no correction. The electrons' responses are plain r²SCAN's. The spectrum is of independent electrons on a finer mesh, with the empty bands raised by HSE06's shift. Tauc's line is fitted where α is 100,000 to 400,000 per cm. The index is at 1550 nm, from that spectrum alone. The index leaves out the defects' absorption, below the Tauc gap or under 0.25 eV in r²SCAN. A nearly gapless cell's index can be a fifth from the others'.", "check_against_measurements": {"summary": "Against measurements on chalcogenide films and glasses, this method's mean error, and its root-mean-square error in a change, were: density 3% low and 4% (32 cases, and 1 with no value); Young's modulus 14% low and 20% (32 cases); index 7% high and 11% (18 cases); dielectric constant κ 4% high and 24% (8 cases, and 2 with no value); Tauc gap 22% low and 29% (27 cases). Over amorphous materials of all sorts, they were 1% high and 2% for 50 bond lengths, and 1% high and 13% for 53 coordination numbers. Between like materials the Tauc gap did no better than predicting no change. There were too few cases to judge dielectric constant κ. No formation energy or thermal conductivity was compared.", "properties": {"density": {"bar": "met", "least_change_taken_as_resolved": "10%"}, "Young's modulus": {"bar": "missed, with an error in a change of 20%, against a bar of 13% and 44% for predicting no change", "least_change_taken_as_resolved": "22%"}, "refractive index": {"bar": "missed, with an error in a change of 11%, against a bar of 3.5% and 22% for predicting no change", "least_change_taken_as_resolved": "13%"}, "mean bond length": {"bar": "missed, with an error in a change of 2.7% among films, against a bar of 2% and 22% for predicting no change", "least_change_taken_as_resolved": "4%"}, "mean coordination number": {"bar": "missed, with an error in a change of 13% (15% among films), against a bar of 10% and 69% for predicting no change", "least_change_taken_as_resolved": "17%"}}, "failed": {"Tauc gap, between like materials": "an error in a change of 29%, against a bar of 9% and 24% for predicting no change"}}, "atoms_in_the_cell": {"As": 22, "Ge": 6, "Te": 72}, "density_g_per_cm3": 5.496, "youngs_modulus_gpa": 21.441, "mean_coordination": 2.46, "mean_bond_length_angstrom": 2.713, "formation_energy_ev_per_atom": 0.11, "bulk_modulus_gpa": 17.121, "shear_modulus_gpa": 8.302, "failures": [], "structure_from_the_learned_potential": {"cubic_cell_side_angstrom": 14.844, "positions_angstrom": {"As": [[0.039, 2.58, 12.383], [5.428, 14.07, 11.456], [7.66, 13.011, 11.758], [6.415, 8.234, 8.507], [3.659, 12.164, 5.621], [8.586, 8.892, 7.438], [14.689, 0.391, 11.246], [2.943, 14.647, 4.008], [7.51, 13.663, 14.132], [7.024, 6.041, 9.451], [10.8, 1.159, 7.712], [8.949, 0.119, 10.975], [5.62, 1.228, 4.105], [7.815, 2.427, 4.164], [0.841, 11.131, 3.239], [13.627, 10.235, 12.647], [12.368, 0.434, 9.518], [5.129, 6.724, 0.312], [0.797, 2.636, 5.762], [6.956, 7.332, 1.869], [3.238, 10.704, 3.675], [1.38, 7.841, 9.625]], "Ge": [[0.632, 11.76, 0.831], [12.635, 4.883, 6.556], [6.698, 2.278, 12.791], [2.858, 13.646, 8.808], [12.242, 9.61, 14.676], [10.359, 6.515, 14.616]], "Te": [[13.114, 7.78, 11.781], [6.238, 11.342, 0.094], [10.271, 12.19, 6.546], [14.601, 8.269, 7.618], [12.334, 9.477, 8.916], [3.408, 3.547, 14.058], [13.282, 0.775, 2.259], [7.619, 3.166, 1.605], [3.902, 13.215, 2.009], [5.982, 11.133, 6.247], [5.92, 1.685, 10.402], [13.646, 14.117, 13.418], [10.743, 1.714, 1.636], [1.307, 14.154, 14.841], [5.916, 0.38, 6.553], [14.177, 6.381, 13.952], [6.408, 9.317, 4.18], [4.444, 8.679, 11.951], [4.347, 11.422, 12.938], [3.045, 9.957, 9.622], [6.752, 4.894, 13.068], [8.319, 11.231, 2.945], [10.186, 10.723, 13.221], [2.108, 13.925, 11.309], [3.781, 8.866, 1.032], [12.094, 3.842, 0.191], [2.108, 2.089, 2.871], [13.777, 4.489, 2.338], [9.009, 5.559, 2.048], [1.843, 6.045, 12.872], [10.152, 9.212, 2.457], [2.923, 6.16, 8.269], [9.403, 5.305, 12.417], [8.334, 8.509, 14.758], [11.282, 6.886, 5.522], [10.206, 7.034, 8.295], [0.483, 2.095, 8.388], [9.088, 1.42, 13.294], [11.79, 12.659, 4.141], [11.229, 3.433, 4.886], [4.81, 6.866, 4.842], [0.54, 13.555, 4.243], [9.911, 12.921, 0.016], [0.17, 5.132, 5.499], [4.599, 5.674, 10.492], [13.918, 11.7, 9.861], [13.614, 13.642, 7.875], [3.217, 1.008, 7.442], [12.892, 11.92, 1.105], [11.877, 9.947, 4.724], [2.198, 8.324, 4.783], [1.094, 9.966, 13.782], [12.424, 4.247, 9.31], [9.315, 10.628, 9.303], [5.1, 1.252, 14.567], [6.687, 13.988, 2.782], [1.77, 11.579, 7.463], [5.261, 12.695, 9.224], [12.861, 1.223, 4.999], [1.328, 8.008, 2.135], [9.198, 0.19, 3.909], [1.133, 4.11, 10.517], [12.96, 7.066, 2.922], [7.465, 5.835, 5.522], [3.339, 3.49, 4.971], [3.885, 4.849, 1.624], [9.853, 3.304, 8.913], [6.48, 4.281, 7.531], [7.125, 9.267, 10.82], [8.904, 14.252, 7.875], [12.311, 2.89, 11.971], [11.184, 13.538, 11.095]]}}, "structure_relaxed_by_dft": {"cubic_cell_side_angstrom": 15.045, "positions_angstrom": {"As": [[0.259, 2.493, 12.796], [5.329, 14.373, 11.663], [7.631, 13.367, 11.816], [6.474, 8.455, 8.679], [3.628, 12.412, 5.817], [8.679, 9.081, 7.578], [14.668, 0.521, 11.392], [3.188, 14.976, 4.205], [7.731, 13.956, 14.208], [7.181, 6.265, 9.603], [10.42, 0.852, 7.344], [8.883, 0.283, 10.91], [6.077, 1.203, 4.072], [8.258, 2.312, 3.864], [0.972, 11.487, 3.279], [13.849, 10.444, 12.725], [12.148, 0.048, 8.921], [5.41, 6.905, 0.56], [0.949, 2.598, 5.88], [7.238, 7.338, 2.197], [3.355, 10.992, 3.773], [1.396, 7.766, 9.922]], "Ge": [[0.78, 12.001, 0.774], [12.706, 4.92, 6.324], [6.87, 2.448, 12.873], [2.492, 13.629, 9.098], [12.321, 9.492, 14.612], [10.534, 6.669, 14.894]], "Te": [[13.328, 7.871, 12.135], [6.453, 11.784, 15.031], [10.52, 12.0, 5.995], [14.685, 7.987, 7.998], [12.287, 9.306, 9.197], [3.645, 3.535, 14.543], [13.575, 0.788, 2.276], [7.844, 3.186, 1.366], [4.024, 13.601, 2.142], [5.802, 11.15, 6.568], [5.784, 1.75, 10.598], [13.648, 14.473, 13.56], [11.087, 1.669, 1.448], [1.085, 14.501, 14.997], [6.301, 0.807, 6.686], [14.593, 6.758, 14.397], [6.423, 9.272, 4.538], [4.453, 8.973, 12.105], [4.196, 11.608, 13.449], [2.936, 9.986, 9.826], [6.804, 5.069, 13.338], [8.675, 11.401, 3.593], [10.244, 10.716, 13.256], [1.686, 13.909, 11.552], [3.818, 8.964, 1.096], [12.332, 4.0, 0.216], [2.417, 2.327, 3.153], [14.303, 4.598, 2.669], [9.267, 5.507, 2.059], [1.922, 5.964, 13.2], [10.352, 9.423, 2.519], [3.018, 6.219, 8.521], [9.386, 5.763, 12.641], [8.546, 8.772, 0.366], [11.362, 7.032, 5.618], [10.118, 6.998, 8.316], [0.505, 2.172, 8.514], [9.341, 1.694, 13.077], [12.646, 12.807, 3.38], [11.347, 3.292, 4.866], [4.807, 6.924, 4.983], [0.742, 13.935, 4.248], [10.134, 13.047, 14.761], [0.18, 5.11, 5.397], [4.765, 5.915, 10.75], [13.687, 11.658, 10.003], [12.982, 13.014, 7.521], [2.894, 0.841, 7.858], [13.184, 11.911, 0.821], [12.445, 10.347, 4.811], [2.153, 8.842, 5.017], [1.194, 10.377, 13.76], [12.583, 4.13, 8.848], [9.51, 10.771, 9.442], [5.476, 1.32, 14.798], [6.867, 14.022, 2.899], [1.639, 11.641, 7.491], [4.977, 12.887, 9.525], [13.152, 1.236, 5.076], [1.498, 8.164, 2.385], [9.585, 0.03, 3.607], [1.285, 4.184, 11.043], [13.111, 7.085, 2.931], [7.13, 5.347, 5.398], [3.469, 3.519, 5.446], [4.174, 4.99, 1.819], [10.022, 3.07, 8.837], [6.433, 4.396, 7.862], [7.146, 9.688, 10.914], [8.365, 14.241, 7.649], [12.825, 3.338, 12.603], [11.095, 13.885, 11.019]]}}, "run_times": ["melt and quench on a learned NEP in LAMMPS, and an anneal on PET-MAD-S 1.6, 6 runs (100 atoms): 648 to 704 s each on 4 vCPUs (Intel Xeon).", "r²SCAN+rVV10 relaxation in VASP, 6 runs (100 atoms): 1,016 to 2,315 s each on 16 vCPUs (AMD EPYC, Intel Xeon).", "r²SCAN response to a field in VASP, with no result, 3 runs: 118 to 165 s each on 16 vCPUs (AMD EPYC).", "r²SCAN+rVV10 elastic constants in VASP, 6 runs (100 atoms): 1,162 to 2,548 s each on 16 vCPUs (AMD EPYC, Intel Xeon).", "HSE06 levels in VASP, 4 runs (100 atoms): 234 to 282 s each on 16 vCPUs (AMD EPYC, Intel Xeon).", "r²SCAN optical spectrum in VASP, 4 runs (100 atoms): 513 to 978 s each on 16 vCPUs (AMD EPYC, Intel Xeon).", "r²SCAN response to a field in VASP (100 atoms): 3,117 s on 16 vCPUs (AMD EPYC).", "r²SCAN+rVV10 force constants in VASP (100 atoms): 1,854 s on 16 vCPUs (AMD EPYC)."]}